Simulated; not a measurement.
{"formula": "Sr2Ir2O7", "space_group": "Imma", "property": "relaxed structure and formation energy", "method": {"name": "r²SCAN", "program": "Our DFT code, and our DFT code for spin–orbit coupling, in r²SCAN's locally collinear form", "known_error": "On oxides and halides in our tests, it missed measured formation enthalpies by 0.07 eV per atom and volumes by 1% on average. Its competing phases and elements may have used one too. Put on one zero, their energies agreed within 0.13 meV per atom in nine of ten, but about one magnetic run in fifty ended in another state."}, "notes": ["A learned potential took the relaxation's first steps, and DFT finished it. No distortion of lower symmetry was looked for, except any that an order of spins or orbitals brings, so the crystal may be unstable against one.", "The values with spin–orbit coupling rest on a further run, with no atom moved and the spins started along c. All the others leave it out. In our tests on six compounds, our DFT code and VASP differed by 0.01 eV per atom on average in the coupling's effect on the formation energy.", "The hull is built from a list of measured and predicted phases of these elements, in the same method. Most of those were relaxed by a learned potential and then loosely by DFT, which in a few left the potential's cell as it was.", "In our tests the cohesive energies of 22 transition metals missed by 0.4 eV per atom on average, and a compound carries its elements' errors in proportion.", "The states at the Fermi level are averaged over about 0.1 eV.", "A label such as Sr1 counts that element's sites, in the structure's order.", "The formation energy is relative to fcc Sr (ferromagnetic in r²SCAN, unlike the real metal; the moments lower it by about 8 meV per atom), fcc Ir and O₂ molecules.", "Without a U, r²SCAN can turn an insulating oxide or halide with moments into a metal.", "The magnetic orders were compared without spin–orbit coupling, which is strong on Ir, and can change which is lowest.", "r²SCAN can give a metal moments that are too large, or that the real one lacks, and can choose the wrong order."], "caution": "Some of these results are doubtful; see the notes after them.", "values": {"formation_energy_eV_per_atom": -1.775, "energy_above_hull_meV_per_atom": 0, "cohesive_energy_eV_per_atom": 5.2, "band_gap_eV": 0.0, "states_at_fermi_level_per_eV_per_atom": 0.4, "unenhanced_sommerfeld_coefficient_mJ_per_K2_per_mol_of_atoms": 0.94, "density_g_per_cm3": 7.8, "volume_Å3_per_atom": 12.99, "magnetic_order": "ferrimagnetic", "kind_of_order_is_decided_in_this_method": true, "net_moment_μB_per_formula_unit": 1.06, "formation_energy_with_spin_orbit_eV_per_atom": -1.797, "band_gap_with_spin_orbit_eV": 0.0, "states_at_fermi_level_with_spin_orbit_per_eV_per_atom": 0.26, "dimensions_of_bonding": 3, "is_polar": false, "nearest_neighbours_Å": {"Ir–O": 1.9, "Sr–O": 2.35}, "neighbours": {"Sr1": "8 O (2 at 2.35, 4 at 2.55 and 2 at 2.79 Å) [SrO₈ hexagonal bipyramid]", "Sr2": "8 O (4 at 2.46 and 4 at 2.80 Å)", "Ir1 and Ir2": "6 O at 1.90 to 2.00 Å [IrO₆ octahedron, angles 83 to 97°]", "O1 and O3": "2 Ir at 1.96 to 2.00 Å (134 to 137° apart) and 2 Sr at 2.55 to 2.80 Å", "O2": "1 Ir at 1.90 Å and 3 Sr (1 at 2.35 and 2 at 2.46 Å)"}, "shortest_distances_of_other_pairs_Å": {"Sr–Sr": 3.68, "Sr–Ir": 3.68, "Ir–Ir": 3.68}, "lowest_mixture_of_other_formulas": [{"formula": "Sr4Ir6O19", "space_group": "I23", "share_of_atoms": 0.527, "formation_energy_eV_per_atom": -1.56, "structure_is_from": "Alexandria"}, {"formula": "Sr3IrO6", "space_group": "P1", "share_of_atoms": 0.364, "formation_energy_eV_per_atom": -2.306, "structure_is_by_analogy": true}, {"formula": "IrO2", "space_group": "P4_2/mnm", "share_of_atoms": 0.109, "formation_energy_eV_per_atom": -0.949, "structure_is_from": "the Materials Project"}], "energy_above_that_mixture_meV_per_atom": -10}, "structure": {"cell": {"a": 7.356, "b": 10.234, "c": 7.593}, "sites": [["Sr", "4a", 0, 0, 0], ["Sr", "4c", 0.25, 0.25, 0.25], ["Ir", "4b", 0, 0, 0.5], ["Ir", "4d", 0.25, 0.25, 0.75], ["O", "4e", 0, 0.25, 0.8521], ["O", "8h", 0, 0.0928, 0.2827], ["O", "16j", 0.2028, 0.1174, 0.569]], "relaxed_in": "r²SCAN", "before_relaxation": {"source": "a guess, made by putting other elements into another crystal's structure, and relaxing or resizing it with learned potentials", "space_group": "Imma", "cell": {"a": 7.362, "b": 10.17, "c": 7.603}, "sites": [["Sr", "4a", 0, 0, 0], ["Sr", "4c", 0.25, 0.25, 0.25], ["Ir", "4b", 0, 0, 0.5], ["Ir", "4d", 0.25, 0.25, 0.75], ["O", "4e", 0, 0.25, 0.8572], ["O", "8h", 0, 0.094, 0.2825], ["O", "16j", 0.201, 0.1162, 0.5707]]}}, "notes_on_the_results": {"notes": ["Learned potentials relaxed some other structures of this formula and put them higher, and DFT didn't calculate them, so one may still be lower. The nearest is in space group Fd-3m, and is estimated to lie about 50 meV per atom higher.", "The relaxed crystal is itself among the listed phases, one built by analogy with a form of Sr₂Sb₂O₇.", "By the formula's charges, its Ir has four 5d electrons, and in an octahedron spin–orbit coupling usually leaves such an ion with no moment (J = 0). So the real crystal may well have no moments on Ir, and no order of them. In our tests K₂OsBr₆ and Ba₂YIrO₆ kept their moments even with the coupling, though both are really non-magnetic (Warzanowski et al., doi:10.1103/PhysRevB.108.125120, 2023; and Hammerath et al., arXiv:1707.06027, 2017).", "With the coupling, single spins ended up to 57° from their starting order and axis, so its changes include that.", "With spin–orbit coupling, Ir's spin density can point many ways within each atom, and r²SCAN has no unique form for that. The run with it takes the locally collinear form, which follows the spin's direction at each point. The gap and Ir's spin can depend strongly on that choice, and on the code. The projected form, which is our DFT code's default and takes only the spin along one axis, tends to give narrower gaps, and the multicollinear form wider ones. None is known to be the most accurate. We haven't tested this form's energies or densities of states against another code."]}, "run_times": {"relaxation_and_ground_state": ["The learned potential PET-MAD, first guess at the structure, which DFT may not use (22 atoms): 9 s on 4 vCPUs (AMD EPYC).", "Our DFT code, r²SCAN single point, 2 runs (22 atoms): 16 s (5×5×5 k-mesh, light settings) and 17 s (3×3×3 k-mesh, spin-polarised) on 4 vCPUs.", "Our DFT code, r²SCAN single point, 14 runs (spin-polarised): from 8 s (22 atoms, 128 k-points, light settings) to 93 s (44 atoms, 192 k-points) on 16 vCPUs (AMD EPYC), summing to 6.9 min.", "Our DFT code, r²SCAN relaxation, 2 runs (spin-polarised): 16 s (22 atoms, 5×5×5 k-mesh, 5 steps) and 75 s (44 atoms, 72 k-points, 6 steps) on 16 vCPUs (AMD EPYC).", "Our DFT code, r²SCAN single point (22 atoms, 5×5×5 k-mesh, spin-polarised, light settings): 16 s on 16 vCPUs (AMD EPYC).", "Our DFT code, r²SCAN single point with band energies (22 atoms, 384 k-points, bands at 153 k-points, spin-polarised): 45 s on 16 vCPUs (AMD EPYC).", "Our DFT code, r²SCAN single point (22 atoms, 4×4×4 k-mesh, with the density of states on a finer mesh, spin-polarised): 66 s on 16 vCPUs (Intel Xeon).", "Our DFT code, r²SCAN+SOC single point (22 atoms, 4×4×4 k-mesh, with the density of states on a finer mesh): 8.9 min on 16 vCPUs (Intel Xeon).", "Together these used 5.2 vCPU-hours."]}}